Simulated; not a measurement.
{"formula": "Zr2Rh6C", "space_group": "Fm-3m", "property": "Bader charges", "method": {"name": "r²SCAN, with Bader's analysis of the density", "program": "our DFT code", "known_error": "In our tests on over 100 crystals, our DFT code's and VASP's mean charges of an element differed by 0.01 e in the median, and by about 0.3 e at most, in perchlorates, where our DFT code's match a calculation with all the electrons."}, "notes": ["A Bader charge is not an oxidation state: in a salt it's usually smaller, and in an alloy it also counts how the atoms share the space.", "Our own script averages the atoms' charges, and gives any maximum of the density on a bond between two like atoms of a non-metal or metalloid to those atoms.", "Electrons between the atoms, as in an electride, count as an atom's unless the density has a maximum there."], "values": {"mean_charges_e": {"Zr": 1.8, "Rh": -0.49, "C": -0.64}, "mean_basin_volumes_Å3": {"Zr": 12.2, "Rh": 16.1, "C": 6.8}}, "structure": {"cell": {"a": 7.999}, "sites": [["Zr", "8c", 0.25, 0.25, 0.25], ["Rh", "24e", 0.2538, 0, 0], ["C", "4a", 0, 0, 0]], "relaxed_in": "r²SCAN", "starting_structure": "a calculated one, made by putting other elements into a structure from the Materials Project or the Crystallography Open Database and relaxing it with the learned potential PET-OMat"}, "ground_state": {"method": "r²SCAN", "program": "our DFT code", "energy_above_hull_meV_per_atom": 0, "magnetic_order": "none"}, "run_times": {"this_property": ["Our DFT code, r²SCAN single point with Bader charges (9 atoms, 9×9×9 k-mesh): 19 s on 4 vCPUs (AMD EPYC)."]}}